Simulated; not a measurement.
{"formula": "Na3PmTb2Te6", "space_group": "C2/m", "property": "refractive index and optical absorption", "method": {"name": "r²SCAN+rVV10 by independent particles, moved to HSE06's gap, without excitons, local fields, phonons or spin–orbit coupling", "program": "our DFT code", "known_error": "We have no test with 4f electrons held in the core, and in our tests on 54 other crystals with direct gaps over 1.2 eV, it missed the refractive index measured below the gap by 3% on average."}, "notes": ["If p, d or f levels of Te form a band edge, spin–orbit coupling mixes them, which can brighten a weak or forbidden transition, though not one that parity forbids, and can shrink the spread between polarisations. The 4f electrons of Pm and Tb are held in the core, so every transition from or to them is missing, and the real crystal can absorb light below these onsets.", "The onsets share the error of HSE06's gap. In our tests on six semiconductors with 4f electrons in the core, HSE06's gap was narrower than the measured one, mostly an edge of absorption, by 0.35 eV on average and by up to 0.6.", "Coordinates of k are in the reciprocal axes of the conventional cell.", "The remaining notes are on the crystal's structure and ground state.", "Pm and Tb are calculated as trivalent, with their 4f electrons held in the core, so those moments and levels are left out. Their PAW files are pslibrary's, regenerated with an added f projector that was set by agreement with VASP.", "The gap in r²SCAN+rVV10 is typically 20 to 30% too narrow, by our tests.", "With spin–orbit coupling a gap in r²SCAN+rVV10 is usually too narrow, so it needn't be nearer the real one than the gap without.", "The ground state's values with spin–orbit coupling are our DFT code's without it, plus the changes that VASP finds in r²SCAN, since our DFT code can't add it with our PAW files that hold 4f electrons in the core."], "caution": "Some of these results are doubtful; see the notes after them.", "values": {"refractive_index_at_long_wavelengths": 2.63, "electronic_permittivity": 6.94, "refractive_index_at_589_nm": 2.99, "refractive_index_at_589_nm_by_polarisation": {"perpendicular to the ab plane": 2.77, "along b": 3.1, "along a": 3.1}, "birefringence_at_long_wavelengths": 0.177, "birefringence_at_589_nm": 0.328, "abbe_number": null, "onset_of_direct_absorption_at_1_per_μm_eV": 2.79, "onset_above_band_gap_eV": 1.05, "onset_of_direct_absorption_at_10_per_μm_eV": 2.86, "direct_absorption_at_589_nm_per_μm": 0, "efficiency_of_an_ideal_solar_cell_0.5_μm_thick_by_direct_absorption_percent": 4.4}, "structure": {"cell": {"a": 7.676, "b": 13.294, "c": 7.858, "beta": 109}, "sites": [["Na", "2a", 0, 0, 0], ["Na", "4g", 0, 0.3351, 0], ["Pm", "2d", 0, 0.5, 0.5], ["Tb", "4h", 0, 0.1669, 0.5], ["Te", "4i", 0.2408, 0, 0.738], ["Te", "8j", 0.2487, 0.3308, 0.7381]], "relaxed_in": "r²SCAN+rVV10", "starting_structure": "a calculated one from the Alexandria database"}, "ground_state": {"method": "r²SCAN+rVV10", "program": "our DFT code", "energy_above_hull_meV_per_atom": 1, "magnetic_order_without_4f_moments": "none"}, "notes_on_the_results": {"notes": ["Every transition is moved up by 0.37 eV, which makes the least direct gap 2.36 eV, as in HSE06. The band gap in HSE06 is 1.73 eV, and without phonons nothing is absorbed between the two.", "The transition across r²SCAN+rVV10's least direct gap, at a point near k = (0.01, 0.8, −0.01), is forbidden or nearly so: its Kane energy 2|p|²/m is under 0.01 eV. The first transition at that point whose mean Kane energy is 1 eV or more lies 0.65 eV higher.", "Direct absorption that is under 1 per μm, but can still matter in a thick piece, begins at the least direct gap of 2.36 eV.", "Some polarisation reaches 1 per μm at 2.78 eV, and at 2.87 eV all of them do, a spread of 0.08 eV. The first polarisation lies along a and the last perpendicular to the ab plane, 88° apart.", "Up to 9 eV, the mean ε₂, smoothed by 0.1 eV, has peaks of 16 at 3.1 eV and 11 at 5.3 eV.", "The mean index rises by 0.4780 from 656 to 486 nm, for an Abbe number of 4.2, which doesn't count, since the crystal absorbs at or near those wavelengths.", "Sunlight (AM1.5G) offers 21.6 mA/cm² above the band gap of 1.73 eV, of which a film 500 nm thick on a mirror, with no reflection at its front, absorbs 3.5 by direct transitions. With only the radiative loss of a perfect absorber with that gap, a film's efficiency would be 4.4%. With so indirect a gap a real film also absorbs with a phonon's help, as silicon does, and could be far more efficient.", "Spin–orbit coupling, which is left out, narrows the least direct gap by an estimated 0.13 eV, and may move the onsets by as much. A solar cell's efficiency could be far from this one.", "The remaining notes are on the crystal's structure and ground state.", "The ground state's band edges weren't searched for again with spin–orbit coupling, so its gap with that may be too wide."]}, "run_times": {"this_property": ["Our DFT code, HSE06 single point with band energies (12 atoms, 36 k-points, bands at 5 k-points): 4.4 min on 16 vCPUs (Intel Xeon).", "Our DFT code, r²SCAN+rVV10 single point with independent-particle optics (12 atoms, 45 k-points, 159 bands, k·p interpolation between the k-points): 2.0 min on 4 vCPUs (Intel Xeon).", "Our DFT code, r²SCAN+rVV10 single point with independent-particle optics (12 atoms, 45 k-points, 1 k-point for the optics, 39 empty bands): 39 s on 4 vCPUs (Intel Xeon).", "Together these used 81 vCPU-minutes."]}}